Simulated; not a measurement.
{"formula": "TlCdZrF7", "space_group": "Cmcm", "property": "refractive index and optical absorption", "method": {"name": "r²SCAN by independent particles, moved to HSE06's gap, without excitons, local fields, phonons or spin–orbit coupling", "program": "dft", "known_error": "In our tests on 54 crystals with direct gaps over 1.2 eV, it missed the refractive index measured below the gap by 3% on average, while Abbe numbers were about a quarter too high, and absorption near the edge was often only half the measured."}, "notes": ["If p, d or f levels of Tl form a band edge, spin–orbit coupling mixes them, which can shrink the spread between polarisations.", "The onsets share the error of HSE06's gap. In our tests on ten halides of Tl or Pb, HSE06 without spin–orbit coupling missed the measured gap by 0.3 eV on average, either way.", "In our tests on five halides of Tl or Pb, HSE06's gap with the coupling was 0.4 to 1.0 eV narrower than the measured one.", "Coordinates of k are in the reciprocal axes of the conventional cell.", "The remaining notes are on the crystal's structure and ground state.", "The gap of a halide in r²SCAN is typically 25 to 35% too narrow, by our tests.", "With spin–orbit coupling a gap in r²SCAN is usually too narrow, so it needn't be nearer the real one than the gap without."], "caution": "Some of these results are doubtful; see the notes after them.", "values": {"refractive_index_at_long_wavelengths": 1.62, "electronic_permittivity": 2.64, "refractive_index_at_589_nm": 1.64, "refractive_index_at_589_nm_by_polarisation": {"along a": 1.64, "along b": 1.65, "along c": 1.64}, "birefringence_at_long_wavelengths": 0.011, "birefringence_at_589_nm": 0.013, "abbe_number": 49, "onset_of_direct_absorption_at_1_per_μm_eV": 6.42, "onset_above_band_gap_eV": 0.02, "onset_of_direct_absorption_at_10_per_μm_eV": 6.64, "direct_absorption_at_589_nm_per_μm": 0, "efficiency_of_an_ideal_solar_cell_0.5_μm_thick_by_direct_absorption_percent": 0.0}, "structure": {"cell": {"a": 6.835, "b": 11.073, "c": 8.512}, "sites": [["Tl", "4a", 0, 0, 0], ["Cd", "4c", 0, 0.3077, 0.25], ["Zr", "4c", 0, 0.693, 0.25], ["F", "4c", 0, 0.5094, 0.25], ["F", "8f", 0, 0.2962, 0.5132], ["F", "8g", 0.1774, 0.8493, 0.25], ["F", "8g", 0.2043, 0.1413, 0.25]], "relaxed_in": "r²SCAN", "starting_structure": "a calculated one from the Materials Project"}, "ground_state": {"method": "r²SCAN", "program": "dft", "energy_above_hull_meV_per_atom": 2, "magnetic_order": "none"}, "notes_on_the_results": {"notes": ["Every transition is moved up by 0.77 eV, which makes the least direct gap 6.40 eV, as in HSE06. That is also its band gap.", "The transition across r²SCAN's least direct gap, at the zone-boundary point k = (0, 1, 0), is allowed: its Kane energy 2|p|²/m is 2.02 eV, as a mean over polarisations (0.00 along a, 6.1 along b and 0.00 along c). That is summed over the 2 transitions within about 0.03 eV of the lowest.", "Some polarisation reaches 1 per μm at 6.40 eV, and at 6.81 eV all of them do, a spread of 0.41 eV. By axis, it is first reached at 6.59 eV along a, 6.40 eV along b and 6.81 eV along c.", "Up to 13 eV, the mean ε₂, smoothed, has peaks of 3.9 at 8.7 eV, 2.5 at 10.7 eV and 2.4 at 11.5 eV.", "Spin–orbit coupling, which is left out, narrows the least direct gap by 0.21 eV, and may move the onsets by as much."]}, "run_times": {"this_property": ["HSE06 single point with band energies (20 atoms, 3×3×3 k-mesh, bands at 5 k-points): 28 s on 16 vCPUs (AMD EPYC).", "r²SCAN single point with independent-particle optics, 2 runs (20 atoms, 60 k-points): 28 s (1 k-point for the optics, 55 empty bands) and 10 min (81 empty bands) on 4 vCPUs (AMD EPYC).", "Together these used 51 vCPU-minutes."]}}